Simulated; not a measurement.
{"formula": "Fe3Ge2", "space_group": "P-6m2", "property": "orbital make-up of the electronic states", "method": {"name": "r²SCAN, with Löwdin's projections of the states", "program": "our DFT code", "known_error": "In our tests on 61 crystals, our DFT code and VASP agreed within 0.05 eV on a centre and 1 point on a share nine times in ten, but another choice of orbitals often changes a share by 10 to 60% of itself, and typically moves a centre by 0.1 eV, or by 0.3 for an early metal's d and 0.7 for a metal's p."}, "notes": ["Our DFT code projects the states on free atoms' orbitals, made orthogonal by Löwdin's method, and our own script averages over energy, so counts and shares are approximate.", "A shell's centre is the mean energy of the middle 80% of its filled states, over all its element's atoms, and its marks are the means around their 10% and 90% points. Its count includes its share of the bonds, so a formally empty shell has one too.", "Energies are from the Fermi level, and states are counted down to −12 eV, or −17 for Ge 4s and Ge 4p. A shell may have gaps between its marks, so its centre is a mean and needn't be a level. Weight in a distant band can pull a mark far out, and the centre too.", "Densities of states are of both spins, and are converged to about 5%, except beside narrow peaks and in dips. Those at the Fermi level are averaged over about 0.1 eV, so beside a steep edge they take in its tail.", "The rest of the states lies in shells that aren't named, such as most elements' outer s, or in no orbital, as between the atoms. Most metals' empty p shells aren't projected on, so their neighbours' counts and shares take in part of that weight.", "The remaining notes are on the crystal's structure and ground state.", "r²SCAN puts the magnetic metals Cr, Fe and Co too low in energy beside many of their compounds, so one that has been made can seem unstable, most of all where that element is among its competing phases.", "r²SCAN can give a metal moments that are too large, or that the real one lacks, and can choose the wrong order."], "values": {"filled_shells": {"Fe 3d": {"electrons_per_atom": 6.8, "centre_eV": -2.78, "lower_mark_eV": -4.9, "upper_mark_eV": -0.9}, "Ge 4s": {"electrons_per_atom": 1.5, "centre_eV": -9.42, "lower_mark_eV": -11.3, "upper_mark_eV": -4.7}, "Ge 4p": {"electrons_per_atom": 3.1, "centre_eV": -3.92, "lower_mark_eV": -7.0, "upper_mark_eV": -1.1}}, "states_at_the_fermi_level_per_eV_per_atom": 0.48, "mean_states_per_eV_per_atom_in_ranges_from_the_fermi_level": {"−1.5 to 0 eV": 0.77, "−0.3 to 0 eV": 0.49, "0 to 0.3 eV": 0.53, "0 to 1.5 eV": 0.8}, "shares_at_the_fermi_level_percent": {"Fe 3d": 73, "Ge 4p": 19, "Ge 4s": 2, "the rest": 6}, "states_at_the_fermi_level_per_eV_per_atom_of_its_element": {"Fe 3d": 0.58, "Ge 4s": 0.029, "Ge 4p": 0.23}}, "structure": {"cell": {"a": 4.003, "c": 4.955}, "sites": [["Fe", "1a", 0, 0, 0], ["Fe", "2h", "1/3", "2/3", 0.2565], ["Ge", "1b", 0, 0, 0.5], ["Ge", "1e", "2/3", "1/3", 0]], "relaxed_in": "r²SCAN", "starting_structure": "a calculated one from the Alexandria database"}, "ground_state": {"method": "r²SCAN", "program": "our DFT code", "energy_above_hull_meV_per_atom": 94, "magnetic_order": "ferromagnetic"}, "notes_on_the_results": {"notes": ["Within 1.5 eV of the Fermi level the density of states, per eV and atom and averaged over about 0.1 eV, is highest (1.23) at −1.35 eV. Within 1.5 eV of the Fermi level it is lowest (0.40) at −0.35 eV.", "The remaining notes are on the crystal's structure and ground state.", "Another structure of this formula, one built by analogy with a form of Fe₃Sn₂, in space group R-3m, lies 70 meV per atom below the crystal."]}, "run_times": {"this_property": ["Our DFT code, r²SCAN single point with density of states (5 atoms, 700 k-points, 4,693-point k-mesh for the density of states, spin-polarised): 70 s on 4 vCPUs (AMD EPYC)."]}}